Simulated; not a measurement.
{"formula": "Rb2Bi(IO3)5", "space_group": "Aem2", "property": "electric field gradients and quadrupole couplings", "method": {"name": "r²SCAN", "program": "dft", "known_error": "In our tests on 74 crystals, 83 quadrupole couplings of various elements lay typically 10% from the measured ones, and within 25% four times in five, though small ones can be far off."}, "notes": ["The gradients are for atoms at rest. Vzz is the tensor's principal value of largest size. A coupling is the size of eQVzz/h, for the isotope's tabulated quadrupole moment Q (Stone, IAEA, INDC(NDS)-0833, 2021, and for Bi arXiv:2503.19488). A site's number counts its element's sites in the structure's order. The gradients are calculated with harder PAW data than usual, which can change the gradients at elements other than Bi by about a tenth.", "Spin–orbit coupling is left out, which can move the gradients at and beside Bi and I. In our tests it moved some heavy elements' by next to nothing, and Bi's in Bi₂Se₃ by over half.", "The remaining notes are on the crystal's structure and ground state.", "With spin–orbit coupling a gap in r²SCAN is usually too narrow, so it needn't be nearer the real one than the gap without."], "caution": "Some of these results are doubtful; see the notes after them.", "structure": {"cell": {"a": 8.251, "b": 23.518, "c": 8.299}, "sites": [["Rb", "4a", 0, 0, 0], ["Rb", "4c", 0.4777, 0.25, 0.0111], ["Bi", "4b", 0.5, 0, 0.4098], ["I", "4c", 0.0565, 0.25, 0.4608], ["I", "8d", 0.2394, 0.134, 0.7696], ["I", "8d", 0.2708, 0.1065, 0.2589], ["O", "4c", 0.0984, 0.25, 0.677], ["O", "8d", 0.0658, 0.0813, 0.2434], ["O", "8d", 0.1868, 0.1647, 0.9635], ["O", "8d", 0.1947, 0.1929, 0.4072], ["O", "8d", 0.2832, 0.0619, 0.8388], ["O", "8d", 0.3141, 0.0816, 0.464], ["O", "8d", 0.3788, 0.0425, 0.1773], ["O", "8d", 0.4416, 0.1632, 0.7517]], "relaxed_in": "r²SCAN", "starting_structure": "a measured one from the Crystallography Open Database"}, "values": {"sites": {"Rb1": {"Vzz_1e21_V_per_m2": 4.43, "asymmetry": 0.16, "isotope": "87Rb", "quadrupole_coupling_size_MHz": 14.3, "highest_NQR_line_MHz": 7.17}, "Rb2": {"Vzz_1e21_V_per_m2": 3.89, "asymmetry": 0.81, "isotope": "87Rb", "quadrupole_coupling_size_MHz": 12.6, "highest_NQR_line_MHz": 6.94}, "Bi": {"Vzz_1e21_V_per_m2": 10.9, "asymmetry": 0.63, "Vzz_axis": "at 15° to its shortest bond (to O)", "isotope": "209Bi", "quadrupole_coupling_size_MHz": 111, "highest_NQR_line_MHz": 18.0}, "I1": {"Vzz_1e21_V_per_m2": -53.3, "asymmetry": 0.03, "isotope": "127I", "quadrupole_coupling_size_MHz": 886, "highest_NQR_line_MHz": 266}, "I2": {"Vzz_1e21_V_per_m2": -56.3, "asymmetry": 0.11, "isotope": "127I", "quadrupole_coupling_size_MHz": 937, "highest_NQR_line_MHz": 281}, "I3": {"Vzz_1e21_V_per_m2": -58.1, "asymmetry": 0.29, "isotope": "127I", "quadrupole_coupling_size_MHz": 966, "highest_NQR_line_MHz": 285}, "O1": {"Vzz_1e21_V_per_m2": 12.5, "asymmetry": 0.09, "isotope": "17O", "quadrupole_coupling_size_MHz": 7.73, "highest_NQR_line_MHz": 2.31}, "O2": {"Vzz_1e21_V_per_m2": 13.8, "asymmetry": 0.19, "isotope": "17O", "quadrupole_coupling_size_MHz": 8.54, "highest_NQR_line_MHz": 2.54}, "O3": {"Vzz_1e21_V_per_m2": 13.7, "asymmetry": 0.16, "isotope": "17O", "quadrupole_coupling_size_MHz": 8.47, "highest_NQR_line_MHz": 2.53}, "O4": {"Vzz_1e21_V_per_m2": 14.6, "asymmetry": 0.07, "isotope": "17O", "quadrupole_coupling_size_MHz": 9.04, "highest_NQR_line_MHz": 2.71}, "O5": {"Vzz_1e21_V_per_m2": 15.1, "asymmetry": 0.2, "isotope": "17O", "quadrupole_coupling_size_MHz": 9.35, "highest_NQR_line_MHz": 2.78}, "O6": {"Vzz_1e21_V_per_m2": 14.2, "asymmetry": 0.25, "isotope": "17O", "quadrupole_coupling_size_MHz": 8.76, "highest_NQR_line_MHz": 2.6}, "O7": {"Vzz_1e21_V_per_m2": 12.8, "asymmetry": 0.47, "isotope": "17O", "quadrupole_coupling_size_MHz": 7.93, "highest_NQR_line_MHz": 2.29}, "O8": {"Vzz_1e21_V_per_m2": 13.8, "asymmetry": 0.23, "isotope": "17O", "quadrupole_coupling_size_MHz": 8.56, "highest_NQR_line_MHz": 2.54}}}, "ground_state": {"method": "r²SCAN", "program": "dft", "energy_above_hull_meV_per_atom": 0, "magnetic_order": "none"}, "notes_on_the_results": {"notes": ["By Löwdin's projections, Bi's p orbital along the axis of Vzz holds 0.48 electrons, and the two across it 0.50 each on average. These counts move charge from anions to cations, so they compare only between sites with like neighbours, and to about 0.03 electron. In our tests an imbalance of under 0.2 electron followed the gradient poorly.", "Where the asymmetry is near 1, Vzz's sign and axis say little.", "The remaining notes are on the crystal's structure and ground state.", "The ground state's band edges weren't searched for again with spin–orbit coupling, so its gap with that may be too wide.", "Without spin–orbit coupling, a wide gap in r²SCAN of an oxide of Bi is typically within about 10% of the measured edge of absorption."]}, "run_times": {"this_property": ["r²SCAN single point with electric field gradients (46 atoms, 75 k-points, 800 eV cutoff): 2.5 min on 16 vCPUs (AMD EPYC).", "r²SCAN single point (46 atoms, 75 k-points): 84 s on 16 vCPUs (AMD EPYC).", "Together these used 62 vCPU-minutes."]}}